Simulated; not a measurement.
{"formula": "Mn3N2", "space_group": "I4/mmm", "property": "core-level shift in X-ray photoemission", "of": {"line": "Mn 2p", "reference": "ferromagnetic MnP, in space group 62"}, "method": {"name": "r²SCAN without spin–orbit coupling, with a core electron lifted to the Fermi level on one atom in a supercell of 80 atoms, and the valence electrons relaxed (ΔSCF). Our own script subtracts the reference crystal's result", "program": "VASP 6.6.1", "known_error": "Our only tests on magnets were ten lines of Fe, Co, Ni, NiO, Co₃Sn₂S₂, CuBi₂O₄ and VN (to which r²SCAN gives moments), of which divalent Cu's lay 1.5 eV below the measured one, and the others from 0.7 below to 0.4 above, while in ionic oxides without moments most lines were about 1 eV too high."}, "notes": ["A positive shift is a higher binding energy than the reference's. The initial-state part is from the level's depth in the ground state, and the screening part is positive where the hole is screened less well than in the reference. Satellites, vibrations and surfaces are left out.", "The level's depth is from the crystal's own cell, and the screening part from two runs of the supercell with the same settings, with the hole and without. There the hole's atom is a species of its own, and the others may have softer PAW files.", "The reference was calculated at its measured structure.", "The remaining notes are on the crystal's structure and ground state.", "r²SCAN can give a metal moments that are too large, or that the real one lacks, and can choose the wrong order.", "r²SCAN's large moments on Mn made several metals' volumes over 5% too large in our tests."], "caution": "Some of these results are doubtful; see the notes after them.", "structure": {"cell": {"a": 2.962, "c": 12.057}, "sites": [["Mn", "2a", 0, 0, 0], ["Mn", "4e", 0, 0, 0.3334], ["N", "4e", 0, 0, 0.1603]], "relaxed_in": "r²SCAN", "starting_structure": "a calculated one from the Materials Project"}, "values": {"binding_energy_shift_eV": null, "counted_from": "the Fermi level", "reference_counted_from": "the Fermi level"}, "ground_state": {"method": "r²SCAN", "program": "our DFT code", "energy_above_hull_meV_per_atom": 0, "magnetic_order": "antiferromagnetic"}, "notes_on_the_results": {"notes": ["Without any hole, VASP's electrons ended with other moments or a much narrower gap, and so not in the crystal's own state. These numbers are that other state's, and aren't counted as this crystal's values.", "These are the figures that aren't counted. Mn1: 638.67 eV, which is 0.03 lower than in ferromagnetic MnP: −0.12 from the level's depth in the ground state, and +0.09 from the screening of the hole. Mn2: 638.34 eV, which is 0.36 lower than in ferromagnetic MnP: +0.09 from the level's depth in the ground state, and −0.45 from the screening of the hole.", "The spins were started in the crystal's antiferromagnetic order. The calculated moment on Mn, if it is real, would split the line into a multiplet. That is left out, since the level is averaged over both spins, so a spectrum's tallest peak may lie elsewhere. The hole changes its atom's valence moment from 3.1 to 2.6 μB at Mn1 and from 0.1 to 0.4 μB at Mn2. A real line then has satellites, and this is the energy of its best screened part.", "In the reference, the hole changes its atom's moment from 1.9 to 0.3 μB, which is part of the screening there."]}, "run_times": {"this_property": ["VASP, r²SCAN ground state with its core levels, 2 runs (spin-polarised): 4.5 min (8 atoms, 896 k-points) and 5.2 min (10 atoms, 864 k-points) on 16 vCPUs.", "VASP, r²SCAN ΔSCF core-level binding energy from a ground state and a core-hole run, 3 runs (spin-polarised): from 39 min (32 atoms, 4×4×4 k-mesh) to 89 min (80 atoms, 36 k-points) on 16 vCPUs, summing to 3.2 h.", "Together these used 53 vCPU-hours.", "Its runs, timed or not, include those on its reference."]}}